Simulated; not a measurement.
{"property": "core-level binding energies and their shifts (XPS)", "surface": "bare Co(0001)", "species": "What this step leaves on the surface.", "step": "Further dissociation, on bare Co(0001): first MoCl₅ dissociates at its bond to Cl; and in this step the fragment gives Cl to the face", "equation": "MoCl₄* → MoCl₃* + Cl*", "notation": "A star marks what is bound to the surface.", "molecules": ["MoCl₅, molybdenum pentachloride"], "structure_from": "r²SCAN+rVV10 in our DFT code relaxed it, after a search with a learned potential. Nothing here shows that the step occurs, and the product may have lower forms.", "series": ["Core levels after a step on several surfaces: first MoCl₅ dissociates at its bond to Cl; and in this step the fragment gives Cl to the face, changing the surface", "Core levels after a step on bare Co(0001): first MCl₅ dissociates at its bond to Cl; and in this step the fragment gives Cl to the face, changing the central atom M", "Core levels after a step on bare Co(0001): first a precursor of Mo dissociates at its bond to Cl; and in this step the fragment gives Cl to the face, changing the rest of the precursor", "Core levels after a step on bare Co(0001): MoCl₅ loses one Cl after another, the first as it arrives from the gas, changing the number of ligands already lost"], "slab": "The slab was cut from the bulk crystal, with 4 atomic layers. The lowest 2 are held at the bulk's places. Here its cell has 64 Co, Mo and 5 Cl in all, on 0.84 nm², which makes 1.19 of the added species per nm².", "definition": "A binding energy is the energy that takes one electron out of that atom's core shell, with the other electrons relaxed and the nuclei held, as in the main line of an X-ray photoelectron spectrum (XPS). It counts from the Fermi level. For a shift from a gas, the clean face's work function is added. A shift is this line less the other, so that a positive one is a higher binding energy. Its initial-state part is the change in the depth of the shell's Kohn–Sham level without a hole, and its final-state part is the rest, which is negative where the hole is better screened. Satellites, multiplets and vibrations are left out.", "method": "Plane-wave PAW DFT in VASP 6.6.1, in r²SCAN, RPBE and PBEsol, all on that one structure, with a cutoff of 450 eV, real-space projectors, Gaussian smearing of 0.15 eV, a shifted 3×3 mesh, and the Coulomb kernel cut off across the vacuum. The PAW files are Co, Mo_sv and Cl_GW. Each energy is the difference of two self-consistent total energies, with and without the hole (ΔSCF). The hole is spherical and has no spin, and the rest of the core is frozen. The runs are spin-polarised, with a free moment. The electron goes to the Fermi level. Our own classical correction, for a charge and its mirror image with the calculated dipole, takes out the repulsion of the hole's periodic images. Charges are Bader's, from critic2, and count the hole's own. They're only a rough guide to a shift, since a hole makes its atom's basin swell, and the border between two atoms of one element moves easily. So a species' gain of Bader electrons overstates what the hole draws from the slab, most of all where its atom is bonded to the surface. A bond here is a distance within about 0.4 Å of the sum of two covalent radii.", "scale": "The calculation gives only differences, so each functional is made to match one measured line of each element, which no shift depends on: Mo 3d5/2 at 227.9 eV from the Fermi level in molybdenum (as given by the X-Ray Data Booklet); Cl 2p3/2 at 207.39 eV in HCl gas (as given by Beach, 1985); Co 2p3/2 at 778.06 eV from the Fermi level in CoTe₂ (as given by Shelke et al., 2025).", "known_errors": "Our lab check was on faces of metals, clean and with atoms or small molecules. r²SCAN missed 19 measured shifts of the substrate's own top atoms by 0.07 eV on average, or 20% of their mean size (RPBE by 0.06 eV and PBEsol by 0.06 eV), and by 0.1 at most, and had the right sign in 15 of the 15 of 0.2 eV or more. It missed 34 binding energies by 0.20 eV on average, or 0.05% (RPBE by 0.26 eV and PBEsol by 0.27 eV), and by 0.7 at most. In a change of those from one species or surface to another it missed by 0.29 eV, or 23% of the changes' mean size. That met our own marks. It had no case like this one, with such a species on this sort of substrate, so these values' errors may be larger. A transition metal's own line in a compound is less sure: r²SCAN missed 6 measured shifts of Ti, Cr, Fe and Co between gases by 0.45 eV on average, or 18% (HSE06 by 0.30 eV). The scale of Mo and Co is set in a metallic crystal, and carries over to other materials less well. On such scales r²SCAN's binding energies of gases were off from measurements by -0.1 to +0.1 eV for Sn, -1.2 to -0.3 eV for Ti, -1.1 to -0.3 eV for Cr, +0.3 to +0.4 eV for Fe and +0.2 to +0.9 eV for Co (at most 0.3%), and no other element was tested. A distance between such a line and another element's has that error too, and shifts between like compounds should be surer. On the molecules by which we chose the PAW files, r²SCAN's shifts differed on average from those of all-electron PySCF, whose whole core relaxes, by 0.17 eV for Mo (3%; 4 molecules; 0.04 eV in the final-state part alone), 0.09 eV for Cl (3%; 7 molecules; 0.03 eV in the final-state part alone) and 0.04 eV for Co (5%; 2 molecules; 0.17 eV in the final-state part alone). In tests on Al, Cu or Ru, a line moved by 0.02 eV on average and 0.07 at most with the holes twice as far apart, at the same coverage (6 holes, in PBEsol); by 0.01 eV on average and 0.02 at most with a finer k-mesh (6 holes, in PBEsol); by 0.04 eV on average and 0.14 at most with a cutoff of 600 eV and exact projectors (6 holes, in r²SCAN). At the top of a tall species the holes' distance moved one by 0.11 eV. No thicker slab of a metal was tested. No shift of a surface species from a free molecule was checked against measurements, and such a one also has the error of the face's vacuum level. The lines are for this coverage, and include the field of the species in the other cells. In three PBEsol tests outside metals, a quarter of the coverage moved a line by 0.14 to 0.37 eV, or 14 to 27% of the species' change to the vacuum level. A line also depends on its structure: bonds 0.02 Å shorter moved one molecule's Hf 4f by 0.22 eV.", "substrate": {"about": "Its own lines are of a hole in a supercell of 36 atoms of the bulk crystal, at the slab's calculated lattice. The scales' crystals have lattices of their own, so even a pure metal's line can differ a little from the one that sets its scale.", "binding_energy_eV": {"Co 2p3/2": {"r²SCAN": 778.42, "RPBE": 778.29, "PBEsol": 778.35}}, "clean_face's_work_function_eV": {"r²SCAN": 5.01, "RPBE": 4.78, "PBEsol": 5.1}, "work_function_with_the_species_in_r²SCAN_eV": 5.04}, "lines": [{"line": "Mo 3d5/2", "atom": "Mo1", "which_is": "Mo in Cl3Mo, bonded to 3 Cl, and to 2 Co of the surface", "atoms_like_it_with_itself": 1, "bond_lengths_ang": {"Cl": [2.29, 2.34, 2.34], "surface Co": [2.23, 3.04]}, "height_over_the_clean_face's_outermost_heavy_atom_ang": 2.1, "doubt": "The atom has a moment, so its measured line is split by the hole's spin, and this is only about the mean of those parts.", "binding_energy_eV": {"r²SCAN": 228.3, "RPBE": 228.38, "PBEsol": 228.42}, "shifts": [{"from": "free Mo(CO)6's Mo bonded to 6 C", "eV": {"r²SCAN": -1.53, "RPBE": -1.55, "PBEsol": -1.27}, "initial-state_part_in_r²SCAN_eV": 1.67, "final-state_part_in_r²SCAN_eV": -3.2}], "in_r²SCAN": {"bader_charge_without_and_with_the_hole_e": [1.3, 0.93], "species'_gain_of_bader_electrons_with_the_hole": 1.24, "moment_without_and_with_the_hole_muB": [-1.6, -1.84], "correction_for_the_hole's_images_already_included_eV": 0.0}}, {"line": "Cl 2p3/2", "atom": "Cl2", "which_is": "Cl, bonded to 3 Co of the surface", "atoms_like_it_with_itself": 2, "bond_lengths_ang": {"surface Co": [2.33, 2.33, 2.35]}, "height_over_the_clean_face's_outermost_heavy_atom_ang": 1.9, "binding_energy_eV": {"r²SCAN": 198.53, "RPBE": 198.6, "PBEsol": 198.65}, "shifts": [{"from": "free HCl's Cl bonded to H", "eV": {"r²SCAN": -3.84, "RPBE": -4.01, "PBEsol": -3.63}, "initial-state_part_in_r²SCAN_eV": 0.56, "final-state_part_in_r²SCAN_eV": -4.4}], "in_r²SCAN": {"bader_charge_without_and_with_the_hole_e": [-0.52, -0.03], "species'_gain_of_bader_electrons_with_the_hole": 0.63, "correction_for_the_hole's_images_already_included_eV": 0.0}}, {"line": "Cl 2p3/2", "atom": "Cl3", "which_is": "Cl in Cl3Mo, bonded to Mo, and to Co of the surface", "atoms_like_it_with_itself": 2, "bond_lengths_ang": {"Mo": [2.34], "surface Co": [2.44]}, "height_over_the_clean_face's_outermost_heavy_atom_ang": 2.6, "binding_energy_eV": {"r²SCAN": 198.44, "RPBE": 198.55, "PBEsol": 198.61}, "shifts": [{"from": "free HCl's Cl bonded to H", "eV": {"r²SCAN": -3.93, "RPBE": -4.06, "PBEsol": -3.67}, "initial-state_part_in_r²SCAN_eV": 0.42, "final-state_part_in_r²SCAN_eV": -4.35}], "in_r²SCAN": {"bader_charge_without_and_with_the_hole_e": [-0.54, -0.03], "species'_gain_of_bader_electrons_with_the_hole": 0.76, "range_of_the_like_atoms'_initial-state_shifts_from_this_one_eV": [0.0, 0.19], "correction_for_the_hole's_images_already_included_eV": -0.01}}, {"line": "Cl 2p3/2", "atom": "Cl4", "which_is": "Cl in Cl3Mo, bonded to Mo", "atoms_like_it_with_itself": 1, "bond_lengths_ang": {"Mo": [2.29]}, "height_over_the_clean_face's_outermost_heavy_atom_ang": 2.9, "binding_energy_eV": {"r²SCAN": 198.26, "RPBE": 198.36, "PBEsol": 198.44}, "shifts": [{"from": "free HCl's Cl bonded to H", "eV": {"r²SCAN": -4.12, "RPBE": -4.24, "PBEsol": -3.84}, "initial-state_part_in_r²SCAN_eV": 0.3, "final-state_part_in_r²SCAN_eV": -4.42}], "in_r²SCAN": {"bader_charge_without_and_with_the_hole_e": [-0.53, -0.02], "species'_gain_of_bader_electrons_with_the_hole": 0.78, "correction_for_the_hole's_images_already_included_eV": -0.02}}, {"line": "Co 2p3/2", "atom": "Co5", "which_is": "surface Co bonded to 9 Co, and to Cl and Mo of the species", "atoms_like_it_with_itself": 1, "bond_lengths_ang": {"Co": "2.46 to 2.53", "species Cl": [2.44], "species Mo": [3.04]}, "height_over_the_clean_face's_outermost_heavy_atom_ang": 0.1, "doubt": "The atom has a moment, so its measured line is split by the hole's spin, and this is only about the mean of those parts.", "binding_energy_eV": {"r²SCAN": 778.28, "RPBE": 778.1, "PBEsol": 778.16}, "shifts": [{"from": "the substrate's own line", "eV": {"r²SCAN": -0.13, "RPBE": -0.19, "PBEsol": -0.19}, "initial-state_part_in_r²SCAN_eV": -0.11, "final-state_part_in_r²SCAN_eV": -0.02}], "in_r²SCAN": {"bader_charge_without_and_with_the_hole_e": [0.14, 0.01], "moment_without_and_with_the_hole_muB": [1.87, 0.51], "correction_for_the_hole's_images_already_included_eV": 0.0}}, {"line": "Co 2p3/2", "atom": "Co6", "which_is": "surface Co bonded to 9 Co, and to Cl of the species", "atoms_like_it_with_itself": 7, "bond_lengths_ang": {"Co": "2.41 to 2.52", "species Cl": [2.35]}, "height_over_the_clean_face's_outermost_heavy_atom_ang": 0.1, "doubt": "The atom has a moment, so its measured line is split by the hole's spin, and this is only about the mean of those parts.", "binding_energy_eV": {"r²SCAN": 778.25, "RPBE": 778.08, "PBEsol": 778.14}, "shifts": [{"from": "the substrate's own line", "eV": {"r²SCAN": -0.17, "RPBE": -0.21, "PBEsol": -0.21}, "initial-state_part_in_r²SCAN_eV": -0.18, "final-state_part_in_r²SCAN_eV": 0.01}], "in_r²SCAN": {"bader_charge_without_and_with_the_hole_e": [0.13, 0.01], "moment_without_and_with_the_hole_muB": [1.85, 0.52], "range_of_the_like_atoms'_initial-state_shifts_from_this_one_eV": [0.0, 0.06], "correction_for_the_hole's_images_already_included_eV": 0.0}}, {"line": "Co 2p3/2", "atom": "Co7", "which_is": "surface Co bonded to 9 Co, and to Mo of the species", "atoms_like_it_with_itself": 1, "bond_lengths_ang": {"Co": "2.32 to 2.48", "species Mo": [2.23]}, "height_over_the_clean_face's_outermost_heavy_atom_ang": -0.2, "doubt": "The atom has a moment, so its measured line is split by the hole's spin, and this is only about the mean of those parts.", "binding_energy_eV": {"r²SCAN": 778.67, "RPBE": 778.58, "PBEsol": 778.64}, "shifts": [{"from": "the substrate's own line", "eV": {"r²SCAN": 0.25, "RPBE": 0.29, "PBEsol": 0.29}, "initial-state_part_in_r²SCAN_eV": 0.21, "final-state_part_in_r²SCAN_eV": 0.04}], "in_r²SCAN": {"bader_charge_without_and_with_the_hole_e": [-0.32, -0.35], "moment_without_and_with_the_hole_muB": [1.32, 0.15], "correction_for_the_hole's_images_already_included_eV": 0.0}}], "agreement_of_the_functionals": {"shifts_whose_sign_they_agree_on": 7, "shifts_whose_sign_they_disagree_on": 0, "their_mean_span": "0.23 eV, or 11% of the shifts' mean size"}, "clean_face's_top_atoms'_binding_energies_in_r²SCAN_eV": ["Co bonded to 9 Co, 0.0 Å deep: 778.28", "Co bonded to 12 Co, 1.9 Å deep: 778.47"], "structure": {"about": "In Å, with z along the outward normal. The atoms with lines are numbered, and the rest of the species and the slab's nearest atoms follow.", "cell_ang": [[9.853, 0.0, 0.0], [-4.927, 8.533, 0.0], [0.0, 0.0, 19.0]], "atoms": ["Mo1 0.00 0.00 0.00", "Cl2 -5.07 1.37 -0.17", "Cl3 1.12 1.98 0.53", "Cl4 -2.14 -0.08 0.79", "Co5 1.13 2.07 -1.92", "Co6 -3.79 2.09 -2.00", "Co7 -0.10 -0.05 -2.23", "Cl -1.36 -3.63 -0.18", "Cl 1.64 -1.62 0.45", "Co -0.08 -1.52 -4.02", "Co -1.36 0.66 -4.04", "Co 1.16 0.69 -4.03", "Co -2.59 -4.32 -2.02", "Co -6.25 2.06 -2.05", "Co -5.01 -0.07 -2.00", "Co -0.06 -4.31 -2.01", "Co -1.32 -2.17 -2.02", "Co -3.78 0.65 -3.93", "Co -5.02 2.79 -3.97", "Co -2.51 -0.07 -1.98", "Co -2.57 2.79 -4.00", "Co -1.34 2.08 -2.10", "Co -2.54 4.20 -2.09", "Co 2.36 -0.07 -2.11", "Co -0.10 4.21 -2.10", "Co 2.36 2.78 -3.95", "Co 1.17 -2.16 -1.95", "Co -0.08 2.77 -3.98", "Co 3.62 -2.20 -2.10", "Co -2.54 -1.47 -3.98", "Co 2.36 -1.49 -3.98", "Co -3.80 -2.18 -2.11", "Co -3.79 4.93 -3.96"]}, "run_times": ["the ground state of a slab in VASP, in PBEsol and then RPBE and then r²SCAN (70 atoms): 3,613 s on 16 vCPUs (Intel Xeon).", "a core hole of a slab in VASP, in PBEsol and then RPBE and then r²SCAN, 7 runs (70 atoms): 3,570 to 8,028 s each on 16 vCPUs (AMD EPYC, Intel Xeon)."]}